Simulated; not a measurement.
{"formula": "LiTbO2", "space_group": "Pnma", "property": "Seebeck coefficient against doping and temperature", "of": {"carriers": "holes"}, "method": {"name": "Boltzmann equation at a constant relaxation time, on HSE06's bands without spin–orbit coupling, as our own script fitted them to its levels and r²SCAN's", "program": "Our DFT code and BoltzTraP2 26.3.1", "known_error": "In our only tests with gaps over 1 eV in r²SCAN, on three oxides and TiCoSb, whose gaps reach 2.2 eV, it fell short of all 14 measured coefficients, typically by a third. Those tests were with spin–orbit coupling."}, "notes": ["BoltzTraP2 interpolated the bands from 221 k-points that symmetry leaves distinct, and misses further points near the edges by about 2 meV.", "Each mass is that of one parabolic band with as many holes and the same conductivity or Seebeck coefficient.", "The values without an axis are for grains of all orientations side by side.", "While one sign of carrier conducts, the coefficient depends on how the relaxation time changes with energy, and not on its length. The second set of values has scattering in proportion to the density of states, which in doped crystals missed measurements by more, nearly always falling short, and sometimes had the wrong sign.", "Doping only moves the Fermi level in the static crystal's bands, which is crude at 10²¹ per cm³. Phonon drag and polarons are left out, and whether the crystal can be so doped or so heated isn't calculated.", "The remaining notes are on the crystal's structure and ground state.", "Tb is calculated as trivalent, with its 4f electrons held in the core, so their moment and levels are left out. Its PAW file is pslibrary's, regenerated with an added f projector that was set by agreement with VASP.", "Tb's filled 4f level can really lie above the anions' bands, and narrow the gap greatly.", "The gap in r²SCAN is usually too narrow, unless a real 4f level lies inside it."], "caution": "Some of these results are doubtful; see the notes after them.", "values": {"net_doping_per_cm3": [1e+18, 1e+19, 1e+20, 1e+21], "seebeck_coefficient_microvolt_per_K": {"300 K": [802, 603, 405, 210], "600 K": [861, 663, 464, 266], "900 K": [893, 695, 496, 298]}, "seebeck_coefficient_with_scattering_by_density_of_states_microvolt_per_K": {"300 K": [758, 560, 363, 178], "600 K": [837, 638, 440, 244], "900 K": [877, 678, 480, 283]}, "seebeck_coefficient_by_axis_microvolt_per_K": {"a": {"300 K": [791, 592, 394, 198], "600 K": [848, 650, 452, 253], "900 K": [888, 690, 492, 294]}, "b": {"300 K": [802, 604, 405, 211], "600 K": [867, 669, 470, 273], "900 K": [898, 700, 501, 303]}, "c": {"300 K": [817, 619, 421, 224], "600 K": [862, 664, 465, 265], "900 K": [888, 689, 491, 292]}}, "conductivity_over_relaxation_time_1e18_per_ohm_m_s": {"300 K": [0.0076, 0.076, 0.76, 7.4], "600 K": [0.0061, 0.061, 0.6, 5.9], "900 K": [0.005, 0.05, 0.5, 4.9]}, "conductivity_over_relaxation_time_by_axis_1e18_per_ohm_m_s": {"a": {"300 K": [0.0068, 0.068, 0.67, 6.4], "600 K": [0.0049, 0.049, 0.48, 4.6], "900 K": [0.0038, 0.038, 0.38, 3.7]}, "b": {"300 K": [0.011, 0.11, 1.1, 11], "600 K": [0.0094, 0.094, 0.94, 9.2], "900 K": [0.008, 0.08, 0.79, 7.8]}, "c": {"300 K": [0.0046, 0.046, 0.46, 4.6], "600 K": [0.0039, 0.039, 0.39, 3.8], "900 K": [0.0032, 0.032, 0.32, 3.1]}}, "fermi_level_below_the_valence_band_top_eV": {"300 K": [-0.18, -0.12, -0.06, 0.01], "600 K": [-0.41, -0.29, -0.17, -0.05], "900 K": [-0.66, -0.48, -0.3, -0.12]}, "conductivity_mass_in_electron_masses": {"300 K": [3.7, 3.7, 3.7, 3.8], "600 K": [4.6, 4.6, 4.7, 4.8], "900 K": [5.7, 5.7, 5.7, 5.8]}, "seebeck_mass_in_electron_masses": {"300 K": [11, 11, 11, 10], "600 K": [8.6, 8.6, 8.6, 8.3], "900 K": [7.4, 7.4, 7.4, 7.2]}, "highest_power_factor_over_relaxation_time_1e10_W_per_m_K2_s": {"300 K": 32, "600 K": 42, "900 K": 43}, "doping_at_that_power_factor_per_cm3": {"300 K": 1e+21, "600 K": 1e+21, "900 K": 1e+21}, "seebeck_coefficient_at_that_power_factor_microvolt_per_K": {"300 K": 210, "600 K": 266, "900 K": 298}, "gap_of_these_bands_eV": 6.23}, "structure": {"cell": {"a": 11.23, "b": 3.39, "c": 5.283}, "sites": [["Li", "4c", 0.0657, 0.25, 0.0961], ["Tb", "4c", 0.3596, 0.25, 0.0453], ["O", "4c", 0.0268, 0.25, 0.743], ["O", "4c", 0.2036, 0.25, 0.3029]], "relaxed_in": "r²SCAN", "starting_structure": "a calculated one from the Materials Project"}, "ground_state": {"method": "r²SCAN", "program": "our DFT code", "energy_above_hull_meV_per_atom": 0, "magnetic_order_without_4f_moments": "none"}, "notes_on_the_results": {"notes": ["The bands are r²SCAN's, corrected by a fit to HSE06's own levels at 60 k-points. Near the edges the fit misses a point that is left out of it by about 6 meV, on average.", "The bands have a gap of 6.23 eV, against a gap of 5.23 eV in r²SCAN. The 4f electrons of Tb are held in the core. That leaves out their moments, which would scatter the carriers, and their levels, which may lie in the gap and trap them.", "Within 0.3 eV of their top, the valence bands have maxima at Γ (one valley), at the zone-boundary point k = (0.5, 0, 0) (one valley, 0.01 eV lower), at Γ (one valley, 0.02 eV lower), at a point near k = (0, 0.26, 0.5) (2 valleys, 0.11 eV lower) and further off at other points. Here k is in the reciprocal axes of the conventional cell. Valleys with a barrier of under 15 meV between them count as one.", "These bands leave out spin–orbit coupling, which our DFT code can't give with the PAW files that we made to hold 4f in the core. It would change the coefficient wherever it splits or moves a band's edge. In VASP's r²SCAN, the bands have a gap of 5.22 eV with it, and a gap of 5.25 eV without.", "The highest power factor is sought among the dopings of 10¹⁷ to 10²¹ per cm³ that give the coefficient the carriers' own sign, and leave the Fermi level within 0.5 eV of the gap. At 300, 600 and 900 K it is still rising at one of those limits.", "The remaining notes are on the crystal's structure and ground state.", "Only estimates put some other structures of this formula higher, so one may still be lower. They rest on stored DFT results in VASP's r²SCAN, shifted by a fit to the scale of our DFT code's r²SCAN. Only the shift depends on structures that a learned potential relaxed."]}, "run_times": {"this_property": ["Our DFT code, r²SCAN single point with band energies, 4 runs (16 atoms, 48 k-points): from 16 s (bands at 16 k-points) to 30 s (bands at 50 k-points) on 4 vCPUs (Intel Xeon), summing to 86 s.", "Our DFT code, r²SCAN single point with band energies (16 atoms, 48 k-points, bands at 152 k-points): 11 s on 16 vCPUs (AMD EPYC).", "Gaussian-process model of a hybrid's correction to the bands, 3 runs: 1 to 3 s each on 4 vCPUs (Intel Xeon), summing to 7 s.", "Our DFT code, HSE06 single point with band energies, 2 runs (16 atoms, 24 k-points, light settings): 2.1 min (bands at 20 k-points) and 3.2 min (bands at 28 k-points) on 16 vCPUs (AMD EPYC).", "BoltzTraP2, band interpolation and Boltzmann transport (16 atoms, 16 bands, 221 irreducible k-points): 6 s on 4 vCPUs (Intel Xeon).", "BoltzTraP2, band interpolation and search for valleys (16 atoms, 16 bands, 221 irreducible k-points): 3 s on 4 vCPUs (Intel Xeon).", "Together these used 95 vCPU-minutes."]}}